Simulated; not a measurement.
{"formula": "Ba3Pd2Bi7", "space_group": "Cmmm", "property": "plasma frequency and Fermi velocity", "method": {"name": "r²SCAN+rVV10", "program": "The DFT code and BoltzTraP2 26.3.1", "known_error": "In our tests on 28 metals, its plasma frequencies missed the measured ones by 13% in the median and were mostly too high, most of all in the magnets Fe and FeSn, at 1.7 and 2.6 times the measured."}, "notes": ["BoltzTraP2 interpolated the bands from 763 irreducible k-points. The sums over the Fermi surface are at 300 K, without spin–orbit coupling. The plasma frequency is Drude's, unscreened. All electrons are taken to have one mean free path λ, which isn't calculated. Correlations that make electrons heavier are left out."], "structure": {"cell": {"a": 5.113, "b": 29.48, "c": 5.028}, "sites": [["Ba", "2a", 0, 0, 0], ["Ba", "4j", 0, 0.3167, 0.5], ["Pd", "4i", 0, 0.1269, 0], ["Bi", "2c", 0.5, 0, 0.5], ["Bi", "4i", 0, 0.2208, 0], ["Bi", "4i", 0, 0.4121, 0], ["Bi", "4j", 0, 0.0865, 0.5]], "relaxed_in": "r²SCAN+rVV10", "starting_structure": "a calculated one from the Alexandria database"}, "values": {"plasma_frequency_eV": 3.61, "rms_fermi_velocity_1e5_m_per_s": 5.12, "resistivity_times_mean_free_path_1e-16_ohm_m2": 20.8, "lowest_plasma_frequency_eV": 1.73, "highest_plasma_frequency_eV": 4.34, "resistivity_times_mean_free_path_along_best_axis_1e-16_ohm_m2": 15.2, "resistivity_times_mean_free_path_along_worst_axis_1e-16_ohm_m2": 75.8}, "ground_state": {"method": "r²SCAN+rVV10", "program": "dft", "energy_above_hull_meV_per_atom": 42, "magnetic_order": "none"}, "notes_on_the_results": {"notes": ["The plasma frequency is 4.34 eV along a, 4.17 along c and 1.73 along b, with a root mean square of 3.61. On their own k-mesh, these sums have 0.60 states per eV and atom at the Fermi level.", "The resistivity times λ is 15.2 × 10⁻¹⁶ Ω m² along a, 15.3 along c and 75.8 along b, with a harmonic mean of 20.8."]}, "run_times": {"this_property": ["r²SCAN+rVV10 single point with band energies, 7 runs (12 atoms, 120 k-points): from 13 s (bands at 50 k-points) to 60 s (bands at 763 k-points) on 16 vCPUs (AMD EPYC), summing to 4.4 min.", "BoltzTraP2, band interpolation and Boltzmann transport, 4 runs (12 atoms, 8 bands): from 4 s (50 irreducible k-points) to 5 s (763 irreducible k-points) on 4 vCPUs (AMD EPYC), summing to 18 s.", "Together these used 72 vCPU-minutes."]}}